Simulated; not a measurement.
{"formula": "Pt2GaTe3", "space_group": "P-3m1", "property": "band gap", "method": {"name": "HSE06, without phonons or spin–orbit coupling, but for the values that name the coupling", "program": "dft", "known_error": "In our tests HSE06 closed several narrow gaps, of up to 0.3 eV, and an optical one of 0.75 eV. A zero can also be false where the real crystal has a lower symmetry."}, "notes": ["The calculation keeps the crystal's symmetry, so it could miss a gap that needs orbitals or charges to order, or atoms to pair."], "values": {"band_gap_eV": 0.0, "band_gap_with_spin_orbit_eV": 0.0}, "structure": {"cell": {"a": 7.922, "c": 5.285}, "sites": [["Pt", "1a", 0, 0, 0], ["Pt", "3e", 0.5, 0, 0], ["Ga", "2d", "1/3", "2/3", 0.2505], ["Te", "6i", 0.1703, 0.8297, 0.7413]], "relaxed_in": "r²SCAN+rVV10", "starting_structure": "a calculated one from the Alexandria database"}, "ground_state": {"method": "r²SCAN+rVV10", "program": "dft", "energy_above_hull_meV_per_atom": 78, "band_gap_eV": 0.0, "band_gap_with_spin_orbit_eV": 0.0, "magnetic_order": "none"}, "notes_on_the_results": {"notes": ["When HSE06 is made self-consistent with spin–orbit coupling, there is still no gap."]}, "run_times": {"this_property": ["HSE06 single point with band energies (12 atoms, 60 k-points, bands at 6 k-points): 37 s on 16 vCPUs (AMD EPYC).", "HSE06 single point (12 atoms, 60 k-points): 19 s on 16 vCPUs (AMD EPYC).", "r²SCAN+SOC single point with band energies (12 atoms, 144 k-points, with a search for the band edges over many further k-points): 27 s on 16 vCPUs (AMD EPYC).", "HSE06+SOC single point with band energies (12 atoms, 60 k-points, bands at 3 k-points): 15 min on 16 vCPUs (Intel Xeon).", "r²SCAN single point (12 atoms, 36 k-points): 6 s on 4 vCPUs (Intel Xeon).", "r²SCAN single point (12 atoms, 480 k-points): 8 s on 16 vCPUs (AMD EPYC).", "r²SCAN single point with band energies (12 atoms, 180 k-points, bands at 132 k-points): 22 s on 16 vCPUs (Intel Xeon).", "Together these used 4.5 vCPU-hours."]}}